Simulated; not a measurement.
{"material": "amorphous Al₅₁Mg₂₉Y₂₀ oxynitride with 11% N", "nominal_atomic_percent": {"Al": 22.33, "Mg": 12.7, "N": 6.18, "O": 50.04, "Y": 8.76}, "how_its_cells_were_made": "The learned potential PET-MAD-S 1.6 cooled 6 melts of about 98 atoms (starting temperature 3300 to 4200 K) at 74 to 92 K/ps, with its pressure corrected to DFT's, to 45% of their starting temperature, and then to 300 K in a few ps. VASP, in r²SCAN+rVV10 without spin, then relaxed each glass's atoms and volume at 0 K. Springs kept the hot anions from pairing. So fast a quench leaves more disorder than a real glass has, and the composition may really crystallise or unmix.", "cell": "Number 6 of 6. One cell's values scatter about the glass's.", "atoms_in_the_cell": {"Al": 22, "Mg": 13, "N": 6, "O": 49, "Y": 8}, "structure": {"method": "A learned potential's quench, last relaxed in r²SCAN+rVV10 by our DFT code.", "cubic_cell_side_angstrom": 10.551, "positions_angstrom": {"Al": [[8.51, 2.28, 6.63], [9.49, 5.44, 7.15], [8.97, 8.62, 1.54], [2.53, 5.7, 4.7], [6.09, 1.12, 1.15], [5.6, 5.13, 8.35], [0.72, 3.69, 3.16], [0.48, 10.54, 2.44], [6.08, 9.46, 2.85], [0.32, 10.09, 9.98], [8.32, 4.29, 4.44], [2.13, 9.0, 4.45], [1.87, 2.03, 0.81], [2.55, 2.78, 5.74], [3.71, 0.86, 2.87], [5.68, 5.68, 5.27], [8.18, 4.6, 9.91], [4.27, 2.92, 9.82], [4.61, 0.35, 5.4], [7.92, 9.75, 9.72], [9.38, 5.57, 1.85], [2.61, 4.97, 7.83]], "Mg": [[2.69, 5.14, 1.07], [0.99, 7.34, 2.07], [3.92, 7.42, 9.32], [5.46, 2.66, 7.09], [7.52, 7.34, 8.89], [9.15, 2.6, 1.68], [7.26, 2.2, 9.44], [5.5, 10.47, 8.67], [6.41, 6.78, 0.91], [4.23, 6.95, 2.8], [6.48, 9.07, 6.3], [1.63, 7.84, 6.94], [0.81, 0.82, 5.34]], "N": [[4.89, 10.43, 1.81], [9.49, 4.22, 3.07], [1.48, 0.99, 9.93], [1.0, 8.96, 8.74], [0.17, 9.28, 1.13], [7.95, 8.21, 0.11]], "O": [[6.0, 7.72, 2.72], [4.8, 10.03, 6.88], [7.83, 5.31, 0.94], [8.75, 5.59, 5.57], [4.23, 5.74, 4.32], [2.57, 7.11, 0.29], [8.96, 3.03, 10.19], [5.73, 6.64, 9.2], [3.32, 10.43, 4.32], [0.67, 3.02, 1.53], [6.78, 0.43, 10.19], [4.05, 9.36, 9.48], [7.22, 1.91, 2.26], [9.36, 0.09, 9.21], [9.39, 7.21, 2.6], [2.68, 8.26, 2.79], [6.26, 7.24, 5.74], [2.99, 3.28, 0.37], [1.15, 4.63, 8.71], [2.5, 4.53, 6.1], [1.4, 2.57, 4.41], [6.78, 5.07, 3.97], [6.74, 4.06, 9.07], [4.7, 5.6, 1.42], [2.78, 6.68, 7.97], [2.04, 7.31, 5.11], [8.8, 5.82, 8.79], [6.04, 10.31, 4.49], [4.22, 2.48, 3.03], [4.16, 2.02, 5.79], [4.04, 4.33, 8.7], [7.88, 9.51, 2.66], [9.46, 3.62, 7.28], [1.81, 5.17, 3.15], [1.66, 9.69, 6.22], [0.62, 9.8, 3.98], [4.47, 1.65, 8.65], [5.61, 2.64, 0.37], [2.15, 0.7, 2.01], [7.37, 9.16, 8.11], [0.23, 5.89, 0.85], [7.89, 2.7, 5.06], [9.81, 1.13, 2.77], [1.67, 1.92, 7.04], [7.13, 1.72, 7.54], [5.65, 4.64, 6.67], [8.36, 9.12, 5.48], [9.58, 0.92, 6.2], [10.42, 6.97, 7.21]], "Y": [[2.92, 9.36, 0.76], [5.66, 3.83, 2.37], [7.97, 7.37, 4.34], [9.7, 9.44, 7.19], [8.24, 0.62, 4.14], [2.64, 0.07, 8.06], [0.3, 2.66, 8.77], [0.66, 6.81, 9.45]]}}, "density": {"method": "The volume that VASP's r²SCAN+rVV10 gave after the learned potential's quench.", "known_error": "It was 4% from the measured density (root mean square) in 45 oxide glasses and dense films.", "g_per_cm3": 3.52}, "thermal_conductivity": {"method": "Calculated by the harmonic theory of Allen and Feldman, in r²SCAN+rVV10 without spin, by our plane-wave PAW DFT code. That relaxed the cell's atoms again at its volume, to 0.003 eV/Å, and found its force constants by perturbation theory, at 500 eV and Γ. They were interpolated to 4×4×4 wavevectors, with the long-ranged forces of the Born charges. A mode's diffusivity sums its couplings to the others by the heat flux, and we gave that sum's delta function a Gaussian's standard deviation of 1.3 meV, which is four spacings of the lower half of the modes. The modes have Bose–Einstein statistics, and the structure is frozen at every temperature. Anharmonicity, the long free paths of sound waves, any electrons' heat and a film's interfaces are left out.", "known_error": "It usually reads low, and it failed its check on films. For about 55 bulk oxide glasses at room temperature, it gave a median 0.8 of the measured value, and 0.65 to 1.1 for eight in ten. About a quarter of those were measured as diffusivities, which we multiplied by our own heat capacities. For 19 oxide and nitride films the median was 0.8 too, but that range was 0.5 to 1.6, and it predicted the changes between one laboratory's films no better than assuming none. In–Zn and In–Ga–Zn oxides read 0.45 to 0.75, and no oxide of Hf or Zr could be checked. Other temperatures are nearly unchecked, and the cold values can be much lower still, as Si₃N₄'s was at 100 K.", "at_300_k_w_per_m_k": 1.21, "along_x_y_and_z_at_300_k_w_per_m_k": [1.12, 1.26, 1.26], "by_temperature_w_per_m_k": {"100 K": 0.523, "150 K": 0.792, "200 K": 0.984, "250 K": 1.12, "300 K": 1.21, "400 K": 1.33, "500 K": 1.39, "600 K": 1.43}}, "dielectric_response": {"method": "Perturbation theory in r²SCAN+rVV10 by our DFT code, on a shifted 2×2×2 mesh, with the ions' part from the harmonic modes at Γ. One soft mode can dominate that part in a cell.", "known_error": "These weren't themselves checked against measurements. In 356 oxide cells both constants were a median 2% above those of a method in VASP, whose static constant erred by about 25% against measured oxides. That one was 1.6 to 1.8 times too high for five of nine films with much La or Zr, and only 0.4 to 0.6 of the four highest measured constants, those of Nb₂O₅, SrTa₂O₆, LaLuO₃ and a bismuth borate.", "electronic_dielectric_constant": 3.23, "static_dielectric_constant": 11.7, "mean_born_charges_e": {"Al": 2.57, "Mg": 2.01, "N": -2.31, "O": -1.99, "Y": 3.58}}, "run_times": ["r²SCAN+rVV10 relaxation, perturbation theory with a field and Allen–Feldman sums in our DFT code (98 atoms): 435 s on 16 vCPUs (AMD EPYC)."]}